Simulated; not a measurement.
{"formula": "Ti3Ni4Si4", "space_group": "Immm", "property": "relaxed structure and formation energy", "method": {"name": "r²SCAN", "program": "dft", "known_error": "On alloys and other crystals with few anions or none in our tests, it missed measured formation enthalpies by 0.05 eV per atom and volumes by 1.5% on average. Its competing phases and elements may have used any of our builds. Put on one zero, their energies agreed within 0.13 meV per atom in nine of ten, but about one magnetic run in fifty ended in another state."}, "notes": ["A learned potential took the relaxation's first steps, and DFT finished it. No distortion of lower symmetry was looked for, except any that an order of spins or orbitals brings, so the crystal may be unstable against one.", "The hull is built from a list of measured and predicted phases of these elements, in the same method. Most of those were relaxed by a learned potential and then loosely by DFT, which in a few left the potential's cell as it was.", "In our tests the cohesive energies of 22 transition metals missed by 0.4 eV per atom on average, and a compound carries its elements' errors in proportion.", "The states at the Fermi level are averaged over about 0.1 eV.", "A label such as Ti1 counts that element's sites, in the structure's order.", "The formation energy is relative to ω-Ti (lower in r²SCAN than its usual form), ferromagnetic fcc Ni and diamond Si.", "Our list of phases has no other structure of this formula, so none was compared."], "values": {"formation_energy_eV_per_atom": -0.797, "energy_above_hull_meV_per_atom": 3, "cohesive_energy_eV_per_atom": 5.46, "band_gap_eV": 0.0, "states_at_fermi_level_per_eV_per_atom": 0.17, "unenhanced_sommerfeld_coefficient_mJ_per_K2_per_mol_of_atoms": 0.39, "density_g_per_cm3": 5.79, "volume_Å3_per_atom": 12.79, "magnetic_order": "none", "dimensions_of_bonding": 3, "is_polar": false, "nearest_neighbours_Å": {"Ni–Si": 2.25, "Ti–Si": 2.6}, "neighbours": {"Ti1": "6 Si (2 at 2.60 and 4 at 2.67 Å), 8 Ni at 3.10 Å and 4 Ti at 3.47 Å", "Ti2": "6 Si (4 at 2.67 and 2 at 2.70 Å), 6 Ni at 2.72 Å and 3 Ti (1 at 2.99 and 2 at 3.47 Å) [2 more Si at 3.32 Å]", "Ni": "4 Si (1 at 2.25, 2 at 2.28 and 1 at 2.29 Å), 3 Ni (1 at 2.51 and 2 at 2.63 Å) and 5 Ti (3 at 2.72 and 2 at 3.10 Å)", "Si1": "2 Ni at 2.25 Å, 1 Si at 2.43 Å and 6 Ti at 2.67 Å", "Si2": "6 Ni (4 at 2.28 and 2 at 2.29 Å) and 3 Ti (1 at 2.60 and 2 at 2.70 Å)"}, "lowest_mixture_of_other_formulas": [{"formula": "TiNiSi", "space_group": "Pnma", "share_of_atoms": 0.583, "formation_energy_eV_per_atom": -0.867, "structure_is_from": "the Materials Project"}, {"formula": "Ti13Ni40Si31", "space_group": "P6/mmm", "share_of_atoms": 0.212, "formation_energy_eV_per_atom": -0.708, "structure_is_from": "the Materials Project"}, {"formula": "Ti2Ni3Si4", "space_group": "Cmce", "share_of_atoms": 0.204, "formation_energy_eV_per_atom": -0.706, "structure_is_by_analogy": true}], "energy_above_that_mixture_meV_per_atom": 3}, "structure": {"cell": {"a": 3.706, "b": 6.273, "c": 12.107}, "sites": [["Ti", "2a", 0, 0, 0], ["Ti", "4j", 0.5, 0, 0.3766], ["Ni", "8l", 0, 0.2998, 0.3228], ["Si", "4h", 0, 0.1934, 0.5], ["Si", "4i", 0, 0, 0.2144]], "relaxed_in": "r²SCAN", "before_relaxation": {"source": "a calculated one from the Alexandria database", "space_group": "Immm", "cell": {"a": 3.73, "b": 6.321, "c": 12.203}, "sites": [["Ti", "2a", 0, 0, 0], ["Ti", "4j", 0.5, 0, 0.3775], ["Ni", "8l", 0, 0.3001, 0.3233], ["Si", "4h", 0, 0.1932, 0.5], ["Si", "4i", 0, 0, 0.215]]}}, "notes_on_the_results": {"notes": ["The relaxed crystal is itself among the listed phases, one from Alexandria.", "No lower state came from starting with parallel or opposed spins.", "It has no gap, as the valence and conduction bands overlap, by at least 0.23 eV."]}, "run_times": {"relaxation_and_ground_state": ["The learned potential PET-OMat, first guess at the structure, which DFT may not use (11 atoms): 9 s on 4 vCPUs (AMD EPYC).", "r²SCAN single point, 13 runs: from 6 s (11 atoms, 288 k-points, light settings) to 68 s (22 atoms, 180 k-points, spin-polarised, light settings) on 4 vCPUs, summing to 5.2 min.", "r²SCAN relaxation (11 atoms, 300 k-points, 5 steps): 29 s on 4 vCPUs (Intel Xeon Platinum 8488C).", "r²SCAN single point with band energies, 4 runs (11 atoms, 432 k-points): from 14 s (bands at 249 k-points) to 91 s (bands at 917 k-points) on 4 vCPUs, summing to 2.3 min.", "Together these used 33 vCPU-minutes."]}}